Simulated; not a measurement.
{"material": "amorphous In₈₂Sn₁₈ oxide", "family": "amorphous oxide semiconductors", "design": {"base": "In", "second": "Sn", "second_percent": 18, "third": null, "third_percent": 0, "fourth": null, "fourth_percent": 0}, "nominal_atomic_percent": {"In": 31.66, "O": 61.39, "Sn": 6.95}, "method": "One cell of this glass, which learned potentials quenched from the melt and DFT then relaxed. One cell's values scatter about the glass's. Springs kept the hot anions from pairing. So fast a quench leaves more disorder than a real glass has, and the composition may really crystallise or unmix. VASP then calculated the cells in r²SCAN+rVV10 at one k-point, without spin. A cell counts as relaxed if no force is over 0.15 eV/Å. A learned potential proposes how the ions follow a strain or a field, and directions in which it slides are pinned. That can leave one cell's modulus a fifth too high. The moduli are Voigt's averages, an upper bound. Neighbours are counted within 1.32 times the cation's usual distance to its three nearest anions, and their means are over the cations. The mean bond length averages each kind of bond's median. The formation energy is from the elements' crystals and molecules, whose runs had their own cutoff and k-meshes, with no correction. The electrons' responses are plain r²SCAN's. The spectrum is of independent electrons on a finer mesh, with the empty bands raised by HSE06's shift. Tauc's line is fitted where α is 30,000 to 200,000 per cm, and no gap is given where it ends well below the cells' lowest transitions. The index is at 633 nm, from ε∞ in a finite field, with that spectrum's dispersion.", "check_against_measurements": {"summary": "Against measurements on dense films and bulk glasses of oxides and oxynitrides, this method's mean error, and its root-mean-square error in a change, were: density 1% low and 5% (45 cases); Young's modulus 18% low and 21% (29 cases); index 1% high and 3% (34 cases); dielectric constant κ 3% low and 37% (76 cases); Tauc gap 13% low and 23% (31 cases, and 1 with no value). Over amorphous materials of all sorts, they were 1% high and 2% for 50 bond lengths, and 1% high and 13% for 53 coordination numbers. No formation energy or thermal conductivity was compared.", "properties": {"density": {"bar": "met", "least_change_taken_as_resolved": "12%"}, "Young's modulus": {"bar": "missed, with an error in a change of 21% (23% among films), against a bar of 11% and 64% for predicting no change", "least_change_taken_as_resolved": "26%"}, "refractive index": {"bar": "missed, with an error in a change of 4.1% among films, against a bar of 3.5% and 19% for predicting no change", "least_change_taken_as_resolved": "7%"}, "dielectric constant κ": {"bar": "missed, with an error in a change of 37% (45% among films), against a bar of 15% and 90% for predicting no change", "least_change_taken_as_resolved": "57%"}, "mean bond length": {"bar": "missed, with an error in a change of 2.7% among films, against a bar of 2% and 22% for predicting no change", "least_change_taken_as_resolved": "4%"}, "mean coordination number": {"bar": "missed, with an error in a change of 13% (15% among films), against a bar of 10% and 69% for predicting no change", "least_change_taken_as_resolved": "17%"}}}, "atoms_in_the_cell": {"In": 32, "O": 62, "Sn": 7}, "density_g_per_cm3": 6.998, "youngs_modulus_gpa": 118.439, "mean_coordination": 5.769, "mean_bond_length_angstrom": 2.155, "formation_energy_ev_per_atom": -1.791, "bulk_modulus_gpa": 114.719, "shear_modulus_gpa": 44.595, "failures": [], "structure_from_the_learned_potential": {"cubic_cell_side_angstrom": 10.95, "positions_angstrom": {"In": [[5.098, 5.97, 7.443], [4.401, 0.717, 3.491], [6.249, 6.477, 10.888], [9.308, 3.112, 2.683], [8.78, 5.213, 7.218], [7.003, 5.588, 4.469], [3.518, 8.018, 4.7], [6.68, 3.367, 9.608], [9.19, 6.779, 2.236], [6.513, 2.797, 5.808], [1.087, 4.762, 1.841], [0.617, 2.434, 10.347], [0.07, 8.312, 6.848], [6.281, 3.753, 1.984], [0.829, 10.531, 9.575], [8.256, 8.136, 5.864], [9.5, 10.198, 0.911], [8.188, 1.007, 8.496], [0.399, 5.44, 4.945], [2.954, 8.201, 8.36], [1.01, 1.626, 3.827], [3.747, 6.531, 2.028], [0.753, 7.397, 10.621], [6.674, 0.603, 1.13], [3.544, 4.069, 4.753], [8.555, 8.301, 9.327], [3.504, 9.455, 1.101], [10.369, 2.265, 6.865], [4.107, 2.455, 8.017], [5.503, 10.538, 6.391], [3.521, 4.669, 10.324], [2.277, 10.938, 6.074]], "O": [[2.166, 5.185, 6.02], [1.415, 7.937, 5.255], [5.216, 7.24, 3.591], [2.68, 5.273, 3.285], [6.985, 9.575, 5.005], [6.264, 1.04, 4.75], [7.479, 1.599, 10.384], [1.117, 1.709, 5.954], [3.976, 1.056, 6.618], [9.189, 9.002, 7.507], [6.911, 10.398, 7.957], [4.077, 7.539, 6.599], [6.472, 7.839, 9.264], [9.858, 1.299, 3.638], [5.607, 4.102, 3.993], [2.266, 3.232, 0.671], [10.378, 1.22, 8.704], [7.532, 4.654, 0.192], [2.167, 6.033, 0.532], [3.032, 2.206, 3.992], [7.704, 9.924, 10.606], [2.554, 8.295, 2.736], [2.269, 1.115, 9.796], [9.875, 6.661, 6.016], [5.034, 1.961, 1.754], [4.894, 10.853, 10.851], [0.313, 4.418, 9.522], [4.36, 9.71, 8.217], [4.94, 5.073, 1.028], [0.274, 3.688, 3.526], [8.023, 10.292, 2.535], [10.347, 8.993, 10.161], [5.616, 5.148, 9.261], [5.366, 10.067, 2.381], [1.374, 10.536, 4.141], [4.77, 4.027, 6.526], [2.192, 8.946, 10.337], [10.259, 6.173, 0.548], [0.097, 6.512, 3.219], [10.762, 4.307, 6.796], [8.658, 3.592, 8.693], [8.107, 4.068, 5.574], [10.944, 0.584, 0.373], [10.308, 3.517, 0.842], [9.834, 9.42, 4.825], [2.522, 3.58, 8.645], [1.469, 9.736, 7.616], [0.883, 7.054, 8.386], [7.964, 7.394, 3.895], [6.989, 6.441, 6.466], [8.887, 6.263, 9.055], [3.973, 10.048, 4.973], [4.65, 7.808, 0.582], [7.437, 7.595, 1.333], [4.622, 2.754, 10.073], [7.563, 2.155, 2.267], [2.862, 0.338, 1.825], [8.179, 4.907, 2.802], [8.65, 1.184, 6.28], [6.334, 2.206, 7.82], [10.482, 8.684, 1.927], [3.23, 6.116, 8.739]], "Sn": [[1.468, 5.101, 7.932], [5.852, 9.724, 9.525], [6.64, 8.64, 2.935], [8.483, 0.085, 4.495], [9.417, 4.742, 10.316], [0.584, 8.75, 3.599], [3.527, 1.591, 0.399]]}}, "structure_relaxed_by_dft": {"cubic_cell_side_angstrom": 10.926, "positions_angstrom": {"In": [[5.098, 5.971, 7.439], [4.393, 0.713, 3.485], [6.24, 6.455, 10.858], [9.286, 3.101, 2.686], [8.763, 5.204, 7.201], [6.987, 5.575, 4.46], [3.509, 7.998, 4.689], [6.671, 3.347, 9.587], [9.171, 6.763, 2.236], [6.503, 2.783, 5.799], [1.082, 4.751, 1.839], [0.613, 2.431, 10.32], [0.067, 8.308, 6.831], [6.263, 3.739, 1.985], [0.828, 10.512, 9.546], [8.234, 8.123, 5.853], [9.485, 10.183, 0.908], [8.171, 0.971, 8.478], [0.406, 5.434, 4.934], [2.937, 8.184, 8.34], [1.013, 1.619, 3.801], [3.739, 6.522, 2.018], [0.748, 7.393, 10.614], [6.66, 0.596, 1.122], [3.541, 4.06, 4.75], [8.528, 8.284, 9.309], [3.487, 9.444, 1.095], [10.339, 2.266, 6.851], [4.099, 2.451, 8.0], [5.49, 10.515, 6.378], [3.508, 4.66, 10.305], [2.272, 10.92, 6.058]], "O": [[2.174, 5.182, 6.008], [1.415, 7.913, 5.246], [5.209, 7.212, 3.58], [2.676, 5.264, 3.284], [6.954, 9.542, 4.989], [6.264, 1.03, 4.732], [7.481, 1.59, 10.365], [1.098, 1.699, 5.929], [3.972, 1.066, 6.588], [9.165, 8.999, 7.495], [6.888, 10.348, 7.943], [4.079, 7.53, 6.585], [6.442, 7.8, 9.218], [9.84, 1.279, 3.612], [5.593, 4.086, 3.989], [2.261, 3.232, 0.678], [10.357, 1.207, 8.683], [7.516, 4.64, 0.198], [2.164, 6.027, 0.536], [3.029, 2.2, 3.992], [7.666, 9.894, 10.589], [2.55, 8.278, 2.72], [2.272, 1.115, 9.765], [9.851, 6.652, 6.004], [5.02, 1.957, 1.754], [4.872, 10.84, 10.818], [0.316, 4.414, 9.508], [4.329, 9.703, 8.201], [4.927, 5.064, 1.029], [0.275, 3.68, 3.528], [8.006, 10.259, 2.526], [10.318, 8.985, 10.133], [5.611, 5.127, 9.242], [5.344, 10.04, 2.369], [1.376, 10.511, 4.127], [4.767, 4.024, 6.525], [2.184, 8.937, 10.319], [10.236, 6.163, 0.549], [0.105, 6.501, 3.208], [10.743, 4.305, 6.782], [8.643, 3.582, 8.671], [8.103, 4.05, 5.556], [0.001, 0.591, 0.378], [10.284, 3.508, 0.845], [9.811, 9.401, 4.808], [2.507, 3.567, 8.621], [1.464, 9.723, 7.6], [0.875, 7.047, 8.371], [7.954, 7.378, 3.886], [6.979, 6.422, 6.454], [8.864, 6.253, 9.039], [3.968, 10.023, 4.959], [4.652, 7.805, 0.563], [7.418, 7.576, 1.321], [4.616, 2.753, 10.058], [7.546, 2.141, 2.269], [2.829, 0.348, 1.825], [8.162, 4.895, 2.799], [8.629, 1.172, 6.264], [6.324, 2.173, 7.808], [10.474, 8.662, 1.904], [3.226, 6.108, 8.731]], "Sn": [[1.462, 5.095, 7.914], [5.817, 9.678, 9.51], [6.625, 8.62, 2.927], [8.453, 0.088, 4.479], [9.395, 4.731, 10.297], [0.586, 8.732, 3.586], [3.515, 1.591, 0.399]]}}, "run_times": ["melt and quench on the learned potential PET-MAD-S 1.6 (with VASP's single points, to correct its pressure), 6 runs (101 atoms): 3,017 to 8,899 s each on 16 vCPUs (AMD EPYC, Intel Xeon).", "r²SCAN+rVV10 relaxation in VASP, 6 runs (101 atoms): 1,340 to 2,160 s each on 16 vCPUs (AMD EPYC, Intel Xeon).", "r²SCAN response to a field in VASP, 4 runs (101 atoms): 2,161 to 3,546 s each on 16 vCPUs (AMD EPYC).", "r²SCAN+rVV10 force constants in VASP, 4 runs (101 atoms): 1,102 to 1,628 s each on 16 vCPUs (AMD EPYC).", "r²SCAN+rVV10 elastic constants in VASP, 6 runs (101 atoms): 1,300 to 2,037 s each on 16 vCPUs (AMD EPYC, Intel Xeon).", "HSE06 levels in VASP, 4 runs (101 atoms): 330 to 867 s each on 16 vCPUs (AMD EPYC, Intel Xeon).", "r²SCAN optical spectrum in VASP, 4 runs (101 atoms): 1,078 to 3,346 s each on 16 vCPUs (AMD EPYC, Intel Xeon)."]}